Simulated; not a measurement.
{"formula": "Cr3Si", "space_group": "R-3c", "property": "relaxed structure and ground state", "method": {"name": "r²SCANh", "program": "dft", "in_general": "The crystal is relaxed with density functional theory in a plane-wave PAW code, using r²SCANh, a hybrid of r²SCAN with a tenth of exact exchange, with spin. DFT starts from a learned potential's guess (PET-MAD or PET-OMat) where that lies near the starting structure, and from the starting structure too where the guess goes far. A few collinear magnetic orders are tried wherever a moment survives, and the relaxation keeps the starting symmetry unless such an order lowers it. All this is at 0 K, for perfectly ordered crystals, without zero-point energy, spin–orbit coupling, a Hubbard U or long-range dispersion forces. Here r²SCAN relaxes each crystal first and searches its magnetic orders. r²SCANh then relaxes it again on a coarser k-mesh, and its energy is corrected to the usual mesh by the change that r²SCAN shows between the two. That leaves an error of about 2 meV per atom in an insulator, and up to 20 in a metal. Where both functionals give a crystal no moments and a gap of over 0.15 eV, and r²SCAN shows that the coarser mesh displaces its structure, that is corrected in the same way."}, "caution": "Some of these results are doubtful; see the notes after them.", "values": {"volume_Å3_per_atom": 14.15, "density_g_per_cm3": 5.4, "formation_energy_eV_per_atom": -0.04, "band_gap_eV": 0.0, "magnetic_order": "antiferromagnetic", "net_spin_moment_μB_per_formula_unit": 0.0, "largest_atomic_spin_moment_μB": 3.11}, "structure": {"cell": {"a": 6.856, "c": 8.343}, "sites": [["Cr", "18e", 0.2745, 0, 0.25], ["Si", "6b", 0, 0, 0]], "relaxed_in": "r²SCANh", "starting_structure": "a measured one from the Crystallography Open Database", "before_relaxation": {"space_group": "Pm-3n", "cell": {"a": 4.555}, "sites": [["Cr", "6c", 0.25, 0, 0.5], ["Si", "2a", 0, 0, 0]]}}, "measured": ["Measured at an unlisted temperature, in space group Pm-3n: a = 4.555 Å (Arkiv foer Kemi, Mineralogi och Geologi, A 11, 1, 1933; COD 1010032). Cells that old were often given in kX units, and so may be 0.2% too short. The relaxed volume is 19.8% larger. The relaxed crystal is less symmetric than the measured one: its cell's shape differs by strains of up to 0.4%, and its atoms are displaced by up to 0.16 Å."], "notes_on_the_results": {"notes": ["Relaxed Cr₃Si: space group R-3c, 8 atoms in the primitive cell, 14.15 Å³ per atom, 5.40 g/cm³", "The crystal began in space group Pm-3n with 8 atoms in the primitive cell, and lost some of that symmetry.", "Neighbours: Cr has 8 Cr (2 at 2.44 and 6 at 2.87 Å) and 4 Si (2 at 2.61 and 2 at 2.81 Å). Si has 12 Cr (6 at 2.61 and 6 at 2.81 Å) [distorted icosahedron].", "Formation energy: −0.040 eV per atom, from antiferromagnetic bcc Cr (space group Im-3m) and Si (space group Fd-3m).", "Magnetism: antiferromagnetic, with no net moment. Spins are opposed in all of the Cr–Cr pairs at 2.44 Å and in 2/3 at 2.87 Å. The spins form alternating (001) layers, 1.4 Å apart. The moments within atomic spheres, whose radii are about 0.4 of each atom's shortest bond and so grow with it, are Cr ±3.11 μB. This order is the lowest that a search in r²SCAN found from 17 collinear starts. r²SCANh didn't give both parallel and opposed spins in states that can be compared, so no energy between orders is given. In r²SCAN itself, the best order with opposed spins lies 8.0 meV per Cr below parallel spins.", "r²SCANh began from r²SCAN's result, and ran on a coarser k-mesh. r²SCAN makes this crystal a metal, unlike r²SCANh, so it can't correct the energy for that mesh, which may leave it off by a few meV per atom.", "r²SCAN had relaxed the crystal to 11.46 Å³ per atom.", "Band gap (r²SCANh): none, or under 0.05 eV. The band edges aren't followed once the gap has closed, so how far the bands overlap or have crossed is unknown."]}, "run_times": {"this_calculation": ["r²SCAN single point, 18 runs: from 2 s (8 atoms, 500 k-points, light settings) to 3.4 min (16 atoms, 250 k-points, spin-polarised, light settings) on 4 vCPUs, summing to 14 min.", "r²SCAN single point, 6 runs (spin-polarised): from 26 s to 97 s (both of those: 16 atoms, 6×6×6 k-mesh, light settings) on 16 vCPUs, summing to 5.0 min.", "r²SCAN relaxation (8 atoms, 500 k-points, 4 steps): 7 s on 4 vCPUs (AMD EPYC).", "r²SCAN relaxation, 3 runs (8 atoms, 500 k-points, spin-polarised): from 94 s (10 steps) to 98 s (8 steps) on 16 vCPUs, summing to 4.8 min.", "r²SCANh single point, 7 runs (8 atoms, 128 k-points): from 21 s to 2.0 min (spin-polarised) on 16 vCPUs, summing to 7.7 min.", "r²SCANh relaxation, 2 runs (8 atoms, spin-polarised): 1.9 min (108 k-points, 4 steps) and 17 min (128 k-points, 17 steps) on 16 vCPUs (AMD EPYC).", "r²SCAN single point with band energies (8 atoms, 864 k-points, bands at 213 k-points, spin-polarised): 40 s on 16 vCPUs (AMD EPYC).", "Together these used 11 vCPU-hours."]}}